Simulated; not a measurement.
{"formula": "YPd4Au7", "space_group": "P-1", "property": "Mössbauer parameters", "of": {"nucleus": "197Au"}, "method": {"name": "r²SCAN", "program": "dft", "known_error": "Those of linear gold(I) were 11 to 38% too small, and those of square-planar gold(III) up to 1.9 mm/s off, most of all where the measured one is near zero."}, "notes": ["Spin–orbit coupling is left out, which can move the gradients at and beside Au. In our tests it moved some heavy elements' by next to nothing, and Bi's in Bi₂Se₃ by over half."], "values": {"sites": {"Au1": {"isomer_shift_mm_per_s": null, "quadrupole_splitting_mm_per_s": 2.67, "Vzz_1e21_V_per_m2": 24.8, "asymmetry": 0.29, "Vzz_axis": "towards a neighbouring Y"}, "Au2": {"isomer_shift_mm_per_s": null, "quadrupole_splitting_mm_per_s": 1.07, "Vzz_1e21_V_per_m2": 10.1, "asymmetry": 0.16, "Vzz_axis": "along its bonds to Pd and Y"}, "Au3": {"isomer_shift_mm_per_s": null, "quadrupole_splitting_mm_per_s": 1.09, "Vzz_1e21_V_per_m2": 10.1, "asymmetry": 0.27, "Vzz_axis": "along its bonds to Au and Y"}, "Au4": {"isomer_shift_mm_per_s": null, "quadrupole_splitting_mm_per_s": 1.49, "Vzz_1e21_V_per_m2": 14.0, "asymmetry": 0.05, "Vzz_axis": "along its bonds to Au and Y"}}}, "structure": {"cell": {"a": 5.838, "b": 6.41, "c": 6.498, "alpha": 72.51, "beta": 63.87, "gamma": 76.77}, "sites": [["Y", "1a", 0, 0, 0], ["Pd", "2i", 0.1644, 0.6749, 0.3368], ["Pd", "2i", 0.4162, 0.6646, 0.8331], ["Au", "1d", 0.5, 0, 0], ["Au", "2i", 0.0893, 0.3484, 0.1701], ["Au", "2i", 0.2539, 0.0011, 0.4939], ["Au", "2i", 0.3369, 0.3369, 0.6624]], "relaxed_in": "r²SCAN", "starting_structure": "a calculated one from the Alexandria database"}, "ground_state": {"method": "r²SCAN", "program": "dft", "energy_above_hull_meV_per_atom": 33, "magnetic_order": "none"}, "notes_on_the_results": {"notes": ["The parameters are for atoms at rest. Velocities are for the γ ray of 77.3 keV. The splitting has the sign of eQVzz, for the ground level's tabulated quadrupole moment Q of +547 mb (Stone, IAEA, INDC(NDS)-0833, 2021). A site's number counts its element's sites in the structure's order.", "At Au1 the isomer shift comes out as +2.14 mm/s.", "At Au2 the isomer shift comes out as +0.60 mm/s.", "At Au3 the isomer shift comes out as +0.50 mm/s.", "At Au4 the isomer shift comes out as +0.99 mm/s.", "By Löwdin's projections in the DFT code, Au1's d orbitals hold 9.70 electrons, and dxy + dx²−y² − (dxz + dyz)/2 − dz² is +0.07, with z along the axis of Vzz; Au3's d orbitals hold 9.73 electrons, and dxy + dx²−y² − (dxz + dyz)/2 − dz² is +0.04, with z along the axis of Vzz; Au4's d orbitals hold 9.72 electrons, and dxy + dx²−y² − (dxz + dyz)/2 − dz² is +0.03, with z along the axis of Vzz. These counts move charge from anions to cations, so they compare only between sites with like neighbours, and to about 0.03 electron. A positive imbalance makes Vzz more positive, but uneven p orbitals, which aren't counted, often outweigh it.", "The isomer shift is against a source in Pt, from the density at the nucleus by a straight line that is fitted to the measured shifts of 12 sites. It misses those by nearly a fifth of their range, so the shift isn't given as a value."]}, "run_times": {"this_property": ["r²SCAN single point with electric field gradients (12 atoms, 990 k-points): 2.2 min on 16 vCPUs (Intel Xeon).", "r²SCAN single point with electric field gradients on a coarser k-mesh as a check (12 atoms, 504 k-points): 1.9 min on 16 vCPUs (Intel Xeon).", "r²SCAN single point (12 atoms, 504 k-points): 37 s on 16 vCPUs (Intel Xeon).", "Together these used 77 vCPU-minutes."]}}